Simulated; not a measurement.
{"formula": "Ba2YAg5S6", "space_group": "C2/m", "property": "large polarons", "method": {"name": "r²SCAN, by Fröhlich's model and Feynman's solution of it, from the band masses, the Born charges and the vibrations at Γ", "program": "dft", "known_error": "In our tests on six simple semiconductors and halides, the electrons' coupling lay within 20% of the value that follows from measurements in five (listed by Devreese, arXiv:cond-mat/0004497) and was half of it in CuCl (whose measured phonon we took from memory), and holes, edges of d or f bands and compounds of Pb, Bi or Po weren't tested."}, "notes": ["Masses are in electron masses, at the polar phonons' energy from each band edge, and α is the Fröhlich coupling. The model leaves out short-range forces, which can trap a carrier whatever its α.", "Here k is in the reciprocal vectors of the cell that is given.", "The remaining notes are on the crystal's structure and ground state.", "r²SCAN puts Cu's and Ag's filled d levels too high, so such a compound's gap is typically 0.6 to 1.1 eV too narrow, and can close."], "structure": {"cell": {"a": 13.945, "b": 4.183, "c": 11.222, "beta": 95.14}, "sites": [["Ag", "2a", 0, 0, 0], ["Ag", "4i", 0.0185, 0, 0.2521], ["Ag", "4i", 0.3558, 0, 0.0421], ["Ba", "4i", 0.2537, 0, 0.7036], ["Y", "2d", 0, 0.5, 0.5], ["S", "4i", 0.1253, 0, 0.4527], ["S", "4i", 0.1586, 0, 0.1007], ["S", "4i", 0.4126, 0, 0.2674]], "relaxed_in": "r²SCAN", "starting_structure": "a calculated one from the Materials Project"}, "values": {"electron_frohlich_coupling": 1.42, "electron_polaron_binding_meV": 41, "electron_polaron_mass_m_e": 0.71, "hole_frohlich_coupling": 1.85, "hole_polaron_binding_meV": 54, "hole_polaron_mass_m_e": 1.3, "mean_longitudinal_polar_phonon_meV": 28}, "ground_state": {"method": "r²SCAN", "program": "dft", "energy_above_hull_meV_per_atom": 0, "magnetic_order": "none"}, "notes_on_the_results": {"notes": ["ε∞ is 6.46 and ε₀ is 14.4, and 1/ε∞ − 1/ε₀, as a mean over directions, is 0.0855. The longitudinal polar modes that screen most lie between 21 and 35 meV.", "Electrons, at the zone-boundary point k = (1, 0, −0.5): the conductivity mass is 0.53, and α uses ⟨√m⟩² = 0.57. Summed over the polar modes, α is 1.42, and with a mean phonon of 29 meV the length √(ħ/2mω) is 15.3 Å. The polaron is bound by 41.4 meV, and its mass is 0.71. With the band's anisotropy, the coupling is taken to add to the polaron's mass as α = 1.60 would in a round band. By direction and band, the masses run from about 0.34 to 1.3 or more, so one mass stands for them only roughly.", "Holes, at Γ: the conductivity mass is 0.84, and α uses ⟨√m⟩² = 0.96. Summed over the polar modes, α is 1.85, and with a mean phonon of 28 meV the length √(ħ/2mω) is 11.9 Å. The polaron is bound by 53.7 meV, and its mass is 1.3. With the band's anisotropy, the coupling is taken to add to the polaron's mass as α = 2.20 would in a round band. By direction and band, the masses run from about 0.43 to 2.3 or more, so one mass stands for them only roughly."]}, "run_times": {"this_property": ["r²SCAN DFPT Γ-point phonons, permittivity and Born charges with their ground state (14 atoms, 60 k-points, 336-point k-mesh for the field's response in a reduced basis): 15 min on 16 vCPUs (AMD EPYC).", "r²SCAN single point with band energies, 2 runs (14 atoms, 36 k-points, bands at 105 k-points): 12 s each on 16 vCPUs (AMD EPYC).", "Together these used 4.1 vCPU-hours."]}}